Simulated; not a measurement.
{"fragment": "NH3", "formula": "H3N", "covered_by": "cod*, 2 in the cell, or 1.3 a nm²", "abbreviations": {"cod": "1,5-cyclooctadiene, C8H12"}, "face": "Ru(0001)", "about": "Part of a network of reactions for the thermal atomic layer deposition of Ru on itself. The slab was cut from the crystal at rev-vdW-DF2's lattice (a = 2.711, c = 4.276 Å), and is 6.4 Å thick, with its lowest 50% of atoms held. In rev-vdW-DF2's tests of this slab with Cl, CO and an adatom, a finer k-mesh than the energies' moved an energy of adsorption by up to 0.01 eV (0.5%), a wider cell (where the site was the same) by 0.01 eV (0.6%), and more held layers by 0.07 eV (3.3%), where the percentages are of those energies' mean size.", "method": "Plane-wave PAW DFT in our DFT code. rev-vdW-DF2 made the structures and vibrations, from starts that learned potentials proposed, and r²SCAN+rVV10, optB88-vdW and RPBE are single points on those structures. optB88-vdW is close kin to rev-vdW-DF2, so their agreement shows little. RPBE has no dispersion, so it binds large fragments too weakly, to the slab and to each other. A star marks what is adsorbed. Energies are electronic, with no zero-point energy unless they say so. PET-MAD ran with D3 dispersion. The slab is Ru100, with its lowest 50 atoms held, in a cell of 1.59 nm² by 25 Å, with a dipole correction. Its k-mesh is 2×2 shifted for structures and 3×3 shifted for energies, which are extrapolated from a Gaussian smearing of 0.2 eV. Each energy had a search for lower electronic states. rev-vdW-DF2's also tested for a magnet, and the other methods have spin only where it found one. In a bond or a structure the slab's atoms are marked (s) and the layer's (l), and z is from the slab's highest atom under the layer alone. Atoms count as bonded within 1.22 times the sum of their covalent radii plus 0.1 Å, and hollows of different stacking aren't told apart. Wavenumbers are with the slab held still, so by the reduced mass the stretch of a bond to one of its atoms is too low, by up to about half where that atom is much the lighter. The layer is held still too, so the stretch of a heavy atom's bond to one of its light atoms can be several times too low. The layer's copies are spectators, and whatever the equation names is added to them. Every structure has that same count, which stay whole on the slab but are arranged anew, and its energy is taken against the layer alone, as its own search arranged it, which needn't be the lowest way. What is added can squeeze the spectators into the rest of a small cell, which can cost more than on a wide face at this coverage. Only a metal atom that is added, bare or in a complex, may bond to spectators, and not if one of its ligands is their like. Any other bond to one counts as another species, and so as another step. Whether such a layer would form, or last at a process's temperature, isn't tested here.", "the_layer_alone_in_rev-vdW-DF2": {"copies_by_their_bonds": {"C to 2 Ru (×4); H to 1 Ru (×4)": 1, "C to 1 Ru (×4); H to 1 Ru (×2)": 1}}, "known_errors": ["Against 9 binding energies of H, O and small molecules on Ru, Rh and Ir, derived from measurements, the mean absolute error was 0.33 eV (29% of the mean size) in rev-vdW-DF2, 0.49 (43%) in r²SCAN+rVV10, 0.33 (29%) in optB88-vdW and 0.29 (25%) in RPBE. In rev-vdW-DF2, all of them were too strong. RPBE's error is mostly that of NH₃ and two alkanes, which it binds too weakly or not at all. In rev-vdW-DF2, 7 differences between them of over 0.2 eV (0.61 on average) were 25% off, and 100% had the right sign. So rev-vdW-DF2 missed our pass mark (0.2 eV and 25%, with differences under 50% off and 85% right in sign). Trends between faces are barely tested. No measured case had a halogen, a precursor or a large ligand, or was on Mo or a compound.", "That check is of clean faces. Among spectators only two values were checked, water's binding among O on Ru and CO's barrier to burning among O on Rh (with 0.44 of a layer, against the measured 0.5), and the mean absolute error was 0.18 eV (20% of the mean size) in rev-vdW-DF2, 0.33 (37%) in r²SCAN+rVV10, 0.18 (21%) in optB88-vdW and 0.27 (30%) in RPBE. These are too few for a pass.", "A lower arrangement may exist. A fragment that is no step's reactant has seldom had such a start.", "Of 161 random states and tops on covered faces, a search twice as long from another seed found one lower by over 0.1 eV for 29 (18%), by 1.12 eV at most, and only a higher one for 25. It found one for 1 of the 2 that had none.", "In 14 random cases with no spin in the narrower cells, VASP's r²SCAN+rVV10 gave the saddles' heights over their two ends within 0.008 eV of this program's on average (1.0% of their mean size), and 0.04 eV at worst."], "search": "The learned potential PET-MAD relaxed 69 starts, and then 32 changes to the lowest. Another learned potential relaxed the lowest again. DFT relaxed 4 of the proposed structures.", "reaction": "NH3(g) → NH3*", "its_energy_eV": {"covered": {"rev-vdW-DF2": -0.97, "r²SCAN+rVV10": -1.07, "optB88-vdW": -0.96, "RPBE": -0.41, "range": "0.66 eV, 77% of their mean size (0.11 eV without RPBE)", "signs": "agree"}, "clean": {"rev-vdW-DF2": -1.19, "r²SCAN+rVV10": -1.3, "optB88-vdW": -1.17, "RPBE": -0.64}}, "rise_from_the_clean_face_eV": {"rev-vdW-DF2": 0.22, "r²SCAN+rVV10": 0.23, "optB88-vdW": 0.21, "RPBE": 0.24, "range": "0.03 eV, 13% of their mean size (0.02 eV without RPBE)", "signs": "agree"}, "in_rev-vdW-DF2": {"bonded": "N to 1 Ru", "bonded_on_the_clean_face": "N to 1 Ru", "bonds_to_the_slab_Å": {"N1–Ru(s)": [2.2]}, "own_bonds_Å": {"N1–H2": 1.02, "N1–H3": 1.02, "N1–H4": 1.02}, "bader_charge_e": 0.1, "bader_charges_e": {"N1": -1.02, "H2": 0.37, "H3": 0.37, "H4": 0.37}, "work_function_eV": {"the_layer_alone": 3.68, "with_it": 3.37}, "wavenumbers_cm-1": "91 114 116 344 576 577 1101 1564 1565 3286 3417 3423", "to_the_nearest_spectators_Å": ["H3–H(l) 3.42", "H4–H(l) 3.80"], "structure_Å": "N1 0.00 0.00 1.76; H2 0.83 -0.51 2.09; H3 0.02 0.96 2.12; H4 -0.84 -0.47 2.11; Ru(s) -0.02 0.04 -0.44; H(l) 0.07 4.30 1.40; H(l) -4.06 1.55 2.15"}, "notes": ["Some of the clean face's values are from a cell of another width."], "run_times": ["a search for a fragment's layers with the learned potential PET-MAD (260 atoms): 7,534 s on 16 vCPUs (AMD EPYC).", "anneals by molecular dynamics, and relaxations with a learned potential, and not DFT (140 atoms): 61 s on one shared H100.", "relaxations with a learned potential, and not DFT, 2 runs (140 to 144 atoms): 1 s each on one shared H100.", "rev-vdW-DF2 relaxation of a slab in our DFT code, 8 runs (140 to 144 atoms): 207 to 774 s each on 16 vCPUs (AMD EPYC, Intel Xeon).", "rev-vdW-DF2 single point on a slab in our DFT code, with a search for lower electronic states, 3 runs (140 to 144 atoms): 154 to 2,614 s each on 16 vCPUs (AMD EPYC, Intel Xeon).", "a search for a fragment's poses with the learned potential PET-MAD (104 atoms): 155 s on 16 vCPUs (Intel Xeon).", "a search for a fragment's poses among spectators with the learned potential PET-MAD (144 atoms): 375 s on 16 vCPUs (AMD EPYC).", "r²SCAN+rVV10 single point on a slab in our DFT code, with a search for lower electronic states, 2 runs (140 to 144 atoms): 619 to 1,193 s each on 16 vCPUs (AMD EPYC, Intel Xeon).", "optB88-vdW single point on a slab in our DFT code, with a search for lower electronic states, 2 runs (140 to 144 atoms): 165 to 234 s each on 16 vCPUs (AMD EPYC, Intel Xeon).", "RPBE single point on a slab in our DFT code, with a search for lower electronic states, 2 runs (140 to 144 atoms): 106 to 189 s each on 16 vCPUs (AMD EPYC, Intel Xeon).", "rev-vdW-DF2 force constants of an adsorbate by finite differences in our DFT code (144 atoms): 2,785 s on 16 vCPUs (Intel Xeon)."]}